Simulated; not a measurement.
{"formula": "VMn4Ru", "space_group": "C2", "property": "magnetic ground state among collinear orders", "method": {"name": "r²SCAN", "program": "dft", "known_error": "On metals of V to Ni other than oxides and halides in our tests, it told rightly whether a magnet has a net moment or is an antiferromagnet in 82 of 96, made strong magnets' net moments 14% too large on average, and gave moments to 13 of 22 that have no magnetic order. Its competing phases and elements may have used any of our builds. Put on one zero, their energies agreed within 0.13 meV per atom in nine of ten, but about one magnetic run in fifty ended in another state."}, "notes": ["The moments are spins alone, and a site's is that within a sphere whose radius is about 0.4 of its atom's shortest bond.", "A label such as Mn1 counts that element's sites, in the structure's order.", "Plain r²SCAN's moments in the antiferromagnetic metals that we tested were about right where the measured ones are large, but 1 to 2 μB too high where those are about 2 μB or less. Plain r²SCAN also gives moments, small or large, to many metals that have no magnetic order.", "r²SCAN's large moments on Mn made several metals' volumes over 5% too large in our tests."], "caution": "Some of these results are doubtful; see the notes after them.", "values": {"magnetic_order": "antiferromagnetic", "kind_of_order_is_decided_in_this_method": true, "net_moment_μB_per_formula_unit": 0.0, "site_moments_μB": {"V": [1.75, -1.75], "Mn1": [3.13, -3.13], "Mn2": [3.13, -3.13]}, "list_of_orders": [{"order": "the ground state's order (spins opposed in 2/3 of the Mn–Mn pairs at 2.43 Å, half of the Mn–V pairs at 2.85 Å, 1/3 of the Mn–Mn pairs at 4.21 Å and 2/3 of the V–V pairs at 4.86 Å)", "energy_meV_per_magnetic_atom": -196}, {"order": "spins opposed in 2/3 of the Mn–Mn pairs at 2.43 Å, half of the Mn–V pairs at 2.85 Å, 1/3 of the Mn–Mn pairs at 4.21 Å and none of the V–V pairs at 4.86 Å", "energy_meV_per_magnetic_atom": -178}, {"order": "spins opposed in 2/3 of the Mn–Mn pairs at 2.43 Å, half of the Mn–V pairs at 2.85 Å, 2/3 of the Mn–Mn pairs at 4.21 Å and none of the V–V pairs at 4.86 Å (1.0 μB on V)", "energy_meV_per_magnetic_atom": -159}, {"order": "Mn opposed to V (spins opposed in none of the Mn–Mn pairs at 2.43 Å, all of the Mn–V pairs at 2.85 Å, none of the Mn–Mn pairs at 4.21 Å and none of the V–V pairs at 4.86 Å) with other moments on Mn", "energy_meV_per_magnetic_atom": -2.0}, {"order": "Mn opposed to V (spins opposed in none of the Mn–Mn pairs at 2.43 Å, all of the Mn–V pairs at 2.85 Å, none of the Mn–Mn pairs at 4.21 Å and none of the V–V pairs at 4.86 Å)", "energy_meV_per_magnetic_atom": 0}]}, "structure": {"cell": {"a": 6.88, "b": 6.855, "c": 4.811, "beta": 133.84}, "sites": [["V", "2a", 0, 0, 0], ["Mn", "4c", 0.0481, 0.6212, 0.7889], ["Mn", "4c", 0.2449, 0.8866, 0.7087], ["Ru", "2b", 0, 0.2551, 0.5]], "relaxed_in": "r²SCAN", "starting_structure": "a calculated one from the Alexandria database"}, "ground_state": {"method": "r²SCAN", "program": "dft", "energy_above_hull_meV_per_atom": 253}, "notes_on_the_results": {"notes": ["By their coarse meshes of k-points, the list's energies can be several meV off.", "The crystal's relaxation began in space group F-43m with 6 atoms in the primitive cell, and didn't keep that symmetry.", "Spins are opposed in all of the Mn1–Mn1 pairs at 2.37 Å and in all of the Mn1–Mn2 pairs at 2.38 Å.", "This is the lowest state found from 22 collinear starts. The list's distances and energies, per V or Mn atom, are from rougher runs with fewer k-points, on one structure from earlier in the search, far from the final one. With the two compared states relaxed and with the full k-points, this state lies 186 meV per V or Mn atom below the state without moments. The list leaves out further states, from −100 up."]}}